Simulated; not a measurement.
{"formula": "CdGe3Br8", "space_group": "R-3m", "property": "electric field gradients and quadrupole couplings", "method": {"name": "r²SCAN+rVV10", "program": "dft", "known_error": "In our tests on 74 crystals, 83 quadrupole couplings of various elements lay typically 10% from the measured ones, and within 25% four times in five, though small ones can be far off."}, "notes": ["The gradients are for atoms at rest. Vzz is the tensor's principal value of largest size. A coupling is the size of eQVzz/h, for the isotope's tabulated quadrupole moment Q (Stone, IAEA, INDC(NDS)-0833, 2021). A site's number counts its element's sites in the structure's order.", "The remaining notes are on the crystal's structure and ground state.", "The gap of a halide in r²SCAN+rVV10 is typically 25 to 35% too narrow, by our tests."], "caution": "Some of these results are doubtful; see the notes after them.", "structure": {"cell": {"a": 7.986, "c": 19.016}, "sites": [["Cd", "3a", 0, 0, 0], ["Ge", "9e", 0.5, 0, 0], ["Br", "6c", 0, 0, 0.2486], ["Br", "18h", 0.1651, 0.8349, 0.0839]], "relaxed_in": "r²SCAN+rVV10", "starting_structure": "a calculated one from the Alexandria database"}, "values": {"sites": {"Cd": {"Vzz_1e21_V_per_m2": 0.46, "asymmetry": 0.0}, "Ge": {"Vzz_1e21_V_per_m2": 0.67, "asymmetry": 0.12, "isotope": "73Ge", "quadrupole_coupling_size_MHz": 3.16, "highest_NQR_line_MHz": 0.526}, "Br1": {"Vzz_1e21_V_per_m2": 0.4, "asymmetry": 0.0, "Vzz_axis": "along c", "isotope": "79Br", "quadrupole_coupling_size_MHz": 2.96, "highest_NQR_line_MHz": 1.48}, "Br2": {"Vzz_1e21_V_per_m2": -2.32, "asymmetry": 0.92, "Vzz_axis": "at 37° to its shortest bond (to Cd)", "isotope": "79Br", "quadrupole_coupling_size_MHz": 17.3, "highest_NQR_line_MHz": 9.8}}}, "ground_state": {"method": "r²SCAN+rVV10", "program": "dft", "energy_above_hull_meV_per_atom": 16, "magnetic_order": "none"}, "notes_on_the_results": {"notes": ["By Löwdin's projections, Br1's p orbital along the axis of Vzz holds 1.76 electrons, and the two across it 1.74 each on average; Br2's p orbital along the axis of Vzz holds 1.83 electrons, and the two across it 1.77 each on average. These counts move charge from anions to cations, so they compare only between sites with like neighbours, and to about 0.03 electron. In our tests an imbalance of under 0.2 electron followed the gradient poorly.", "Where the asymmetry is near 1, Vzz's sign and axis say little.", "The remaining notes are on the crystal's structure and ground state.", "The crystal's relaxation began in space group C2/m with 12 atoms in the primitive cell, and ended within 0.03 Å of the higher symmetry of space group R-3m."]}, "run_times": {"this_property": ["r²SCAN+rVV10 single point with electric field gradients (12 atoms, 120 k-points): 11 s on 16 vCPUs (Intel Xeon).", "r²SCAN+rVV10 single point (12 atoms, 120 k-points): 16 s on 16 vCPUs (Intel Xeon).", "Together these used 7.2 vCPU-minutes."]}}